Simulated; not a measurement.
{"formula": "SrCuP2", "space_group": "Fmm2", "property": "plasma frequency and Fermi velocity", "method": {"name": "r²SCAN", "program": "The DFT code and BoltzTraP2 26.3.1", "known_error": "In our tests on 28 metals, its plasma frequencies missed the measured ones by 13% in the median and were mostly too high, most of all in the magnets Fe and FeSn, at 1.7 and 2.6 times the measured."}, "notes": ["BoltzTraP2 interpolated the bands from 1532 irreducible k-points. The sums over the Fermi surface are at 300 K, without spin–orbit coupling. The plasma frequency is Drude's, unscreened. All electrons are taken to have one mean free path λ, which isn't calculated. Correlations that make electrons heavier are left out."], "values": {"plasma_frequency_eV": 3.07, "rms_fermi_velocity_1e5_m_per_s": 3.78, "resistivity_times_mean_free_path_1e-16_ohm_m2": 22.0, "lowest_plasma_frequency_eV": 0.88, "highest_plasma_frequency_eV": 3.77, "resistivity_times_mean_free_path_along_best_axis_1e-16_ohm_m2": 15.5, "resistivity_times_mean_free_path_along_worst_axis_1e-16_ohm_m2": 131}, "structure": {"cell": {"a": 5.462, "b": 21.759, "c": 5.351}, "sites": [["Sr", "8c", 0, 0.1171, 0], ["Cu", "8b", 0.25, 0.25, 0.2495], ["P", "8c", 0, 0.1871, 0.4996], ["P", "8d", 0.2004, 0, 0.7107]], "relaxed_in": "r²SCAN", "starting_structure": "a calculated one from the Alexandria database"}, "ground_state": {"method": "r²SCAN", "program": "dft", "energy_above_hull_meV_per_atom": 104, "magnetic_order": "none"}, "notes_on_the_results": {"notes": ["The plasma frequency is 3.77 eV along c, 3.65 along a and 0.88 along b, with a root mean square of 3.07. On their own k-mesh, these sums have 0.50 states per eV and atom at the Fermi level.", "The resistivity times λ is 15.5 × 10⁻¹⁶ Ω m² along a, 15.6 along c and 131 along b, with a harmonic mean of 22.0."]}, "run_times": {"this_property": ["r²SCAN single point with band energies (8 atoms, 297 k-points, bands at 110 k-points): 65 s on 4 vCPUs (Intel Xeon).", "r²SCAN single point with band energies, 6 runs (8 atoms, 297 k-points): from 12 s (bands at 242 k-points) to 60 s (bands at 1,532 k-points) on 16 vCPUs (Intel Xeon), summing to 3.4 min.", "BoltzTraP2, band interpolation and Boltzmann transport, 4 runs (8 atoms, 5 bands): from 2 s (110 irreducible k-points) to 11 s (1,532 irreducible k-points) on 4 vCPUs (AMD EPYC), summing to 19 s.", "Together these used 60 vCPU-minutes."]}}